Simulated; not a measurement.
{"formula": "LaIr2O6", "space_group": "P-31m", "property": "a calculation that gave no result", "of": {"calculation": "a fit to the energies of spin orders", "settings": {"transition": "Néel"}}, "method": {"name": "a fit to the energies of spin orders, for the crystal as relaxed in r²SCAN", "program": "The DFT code for the ground state"}, "notes": ["Those differ slightly, which adds to the error of any difference between the runs, and can by itself fail a check.", "The remaining notes are on the crystal's structure and ground state.", "The ground state's two gaps alone don't show whether spin–orbit coupling has inverted the bands.", "With spin–orbit coupling a gap in r²SCAN is usually too narrow, unless the bands are inverted, so it needn't be nearer the real one than the gap without.", "The magnetic orders were compared without spin–orbit coupling, which is strong on Ir, and can change which is lowest.", "r²SCAN can choose the wrong magnetic order, or give one to a crystal that really has none."], "caution": "The crystal's structure or ground state is in some doubt; see the notes after the results.", "structure": {"cell": {"a": 5.264, "c": 5.112}, "sites": [["La", "1a", 0, 0, 0], ["Ir", "2d", "1/3", "2/3", 0.5], ["O", "6k", 0.3663, 0, 0.2927]], "relaxed_in": "r²SCAN", "starting_structure": "a calculated one from the Alexandria database"}, "ground_state": {"method": "r²SCAN", "program": "dft", "energy_above_hull_meV_per_atom": 56, "magnetic_order": "antiferromagnetic"}, "notes_on_the_results": {"notes": ["The calculation in r²SCAN gave no ordering temperature. The couplings were to be fitted to the energies of collinear orders. 13 runs were made, in cells of up to 18 atoms, of which 4 are left out, for moments that changed their sizes or directions. The k-meshes have 72 to 150 points. That leaves too few to fix the couplings, so there are no values. Spins that turn over or change size with their order don't follow a Heisenberg model.", "The remaining notes are on the crystal's structure and ground state.", "Without a U, the gap in r²SCAN of a compound with moments on an open d shell can be several times too narrow."]}, "run_times": {"this_calculation": ["r²SCAN single point, 5 runs (spin-polarised): from 6 s (9 atoms, 150 k-points) to 11 s (18 atoms, 75 k-points) on 4 vCPUs (AMD EPYC), summing to 45 s.", "r²SCAN single point, 8 runs (18 atoms, spin-polarised): from 6 s to 12 s (both of those: 72 k-points) on 16 vCPUs (AMD EPYC), summing to 77 s.", "r²SCAN single point, 3 runs (spin-polarised): from 29 s (18 atoms, 75 k-points) to 42 s (9 atoms, 150 k-points) on 4 vCPUs (AMD EPYC), summing to 1.7 min.", "r²SCAN single point (18 atoms, 72 k-points, spin-polarised): 34 s on 16 vCPUs (AMD EPYC).", "Together these used 40 vCPU-minutes."]}}